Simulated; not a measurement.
{"formula": "Sr2ZnBiP", "space_group": "P2_1/m", "property": "point defect", "of": {"defect": "Bi on P's site"}, "method": {"name": "DD-RSH-CAM supercell at one k-point, with the atoms held where r²SCAN+rVV10 left them after a search in PBEsol, and corrected for its size", "program": "VASP 6.6.1, with our DFT code for the band gap and the permittivities, and pydefect 0.10.1 for the correction"}, "notes": ["Charges from +2 to −2 were calculated, in a supercell of 50 atoms whose images lie 11.2 Å apart. There, at one mean-value k-point, away from Γ, VASP relaxed 15 defect structures with PBEsol, and then, with r²SCAN+rVV10, the best at each charge that the defect held. A relaxation stops, often at its first step in the second functional, once it is predicted to gain under 4 meV more in the first or 8 meV in the second, and that gain is counted. One that runs out of steps may have up to 50 meV left. The size correction (after Kumagai and Oba) uses a static permittivity of 13 to 20 by axis.", "An electron that might trap itself beside it wasn't sought. Only the nearest neighbours are listed, so longer bonds may be left out.", "The remaining notes are on the crystal's structure and ground state.", "Without spin–orbit coupling, the gap in r²SCAN+rVV10 of a compound of Pb, Bi or Po can be far wider than the real one, as it is in PbTe and Bi₂Te₃.", "With spin–orbit coupling a gap in r²SCAN+rVV10 is usually too narrow, so it needn't be nearer the real one than the gap without."], "values": {"host_band_gap_eV": 0.92, "stable_charges": [0], "transition_levels": []}, "structure": {"cell": {"a": 7.585, "b": 4.484, "c": 9.378, "beta": 106.74}, "sites": [["Sr", "2e", 0.1946, 0.25, 0.3932], ["Sr", "2e", 0.2259, 0.25, 0.9733], ["Zn", "2e", 0.5191, 0.25, 0.74], ["Bi", "2e", 0.6938, 0.25, 0.3014], ["P", "2e", 0.8286, 0.25, 0.8235]], "relaxed_in": "r²SCAN+rVV10", "starting_structure": "a calculated one from the Alexandria database"}, "ground_state": {"method": "r²SCAN+rVV10", "program": "our DFT code", "energy_above_hull_meV_per_atom": 3, "magnetic_order": "none"}, "notes_on_the_results": {"notes": ["VASP then ran DD-RSH-CAM on two of the defect's structures and on the perfect cell, with the atoms held. Those are the states that were stable in r²SCAN or might become so, and the hybrid hasn't tested any other charge. The valence-band top is the perfect cell's highest level, moved by r²SCAN's step from its k-point to the true top, and the gap of 0.9 eV is DD-RSH-CAM's by our DFT code. These values leave out spin–orbit coupling, which narrows the ground state's gap by 0.14 eV. DD-RSH-CAM's share of exact exchange falls from 100% at short range to 10% at long range, which is the inverse of the crystal's electronic permittivity, and is half way between at 0.4 Å.", "The defect is neutral at every Fermi level, with no level found in the gap. No positive state was found to be stable in the gap (though the crossing (+1/0) lies only 0.31 eV inside the valence band). No negative state was found to be stable in the gap.", "Counting from the valence-band top, the study from r²SCAN+rVV10's energies, in HSE06's gap of 0.8 eV, has no level in the gap.", "At a charge of 0, it has 1 Zn at 2.56 Å and 5 Sr at 3.09 to 3.23 Å, where P had 1 Zn at 2.25 Å and 5 Sr at 2.94 to 3.05 Å."], "on_the_method": {"known_error": "This sort of defect wasn't checked systematically, but donors' levels deeper than 0.1 eV were 0.4 eV from measured ones on average, and anion vacancies' 0.2 eV."}}, "run_times": {"this_property": ["Our DFT code, r²SCAN DFPT permittivity and Born charges with their ground state (10 atoms, 120 k-points, further k-points of its own for the field's response): 2.2 min on 16 vCPUs (AMD EPYC).", "Our DFT code, RPA@r²SCAN dielectric matrix at one q-point with its ground state (10 atoms, 2 k-points, 1,274 empty bands, 150 eV screening cutoff): 39 s on 16 vCPUs (Intel Xeon).", "Our DFT code, DD-RSH-CAM single point (10 atoms, 50 k-points): 1.8 min on 16 vCPUs (Intel Xeon).", "Our DFT code, DD-RSH-CAM's screened stand-in single point with band energies (10 atoms, 50 k-points, bands at 1 k-point): 3.1 min on 16 vCPUs (Intel Xeon).", "Our DFT code, r²SCAN single point, 2 runs (10 atoms): 10 s (36 k-points) and 22 s (120 k-points) on 4 vCPUs (AMD EPYC).", "Our DFT code, r²SCAN single point with band energies (10 atoms, 72 k-points, bands at 134 k-points): 13 s on 16 vCPUs (AMD EPYC).", "Our DFT code, r²SCAN single point with band energies, 2 runs (10 atoms, 72 k-points): 16 s (bands at 16 k-points) and 16 s (bands at 15 k-points) on 4 vCPUs (AMD EPYC).", "Our DFT code, HSE06 single point with band energies (10 atoms, 50 k-points, bands at 1 k-point): 1.7 min on 16 vCPUs (AMD EPYC).", "Our DFT code, r²SCAN single point with band energies (10 atoms, 72 k-points, bands at 4 k-points): 19 s on 4 vCPUs (Intel Xeon).", "Our DFT code, r²SCAN DFPT Γ-point phonons, permittivity and Born charges with their ground state (10 atoms, 120 k-points, further k-points of its own for the field's response): 1.9 min on 16 vCPUs (AMD EPYC).", "pydefect, finite-size charge corrections, 16 runs: 2 s each on 4 vCPUs, summing to 32 s.", "Its runs, timed or not, include those on the perfect crystal, and the semilocal search for the defect's structures."]}}